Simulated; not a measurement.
{"formula": "CaSn3(P2O7)2", "space_group": "P2_1/c", "property": "relaxed structure and formation energy", "method": {"name": "r²SCAN", "program": "dft", "known_error": "On oxides and halides in our tests, it missed measured formation enthalpies by 0.07 eV per atom and volumes by 1% on average. Its competing phases and elements may have used any of our builds. Put on one zero, their energies agreed within 0.13 meV per atom in nine of ten, but about one magnetic run in fifty ended in another state."}, "notes": ["The values with spin–orbit coupling rest on a further run, with no atom moved. All the others leave it out.", "The hull is built from a list of measured and predicted phases of these elements, in the same method. Most of those were relaxed by a learned potential and then loosely by DFT, which in a few left the potential's cell as it was.", "A label such as Sn1 counts that element's sites, in the structure's order.", "The formation energy is relative to fcc Ca, grey Sn, black P (measured enthalpies usually start from red P or else from white P, which lies higher) and O₂ molecules.", "Our list of phases has no other structure of this formula, so none was compared.", "The gap in r²SCAN is typically 20 to 30% too narrow, by our tests."], "caution": "Some of these results are doubtful; see the notes after them.", "values": {"formation_energy_eV_per_atom": -2.23, "energy_above_hull_meV_per_atom": 67, "cohesive_energy_eV_per_atom": 5.19, "band_gap_eV": 2.48, "gap_is_direct": true, "least_direct_gap_eV": 2.48, "density_g_per_cm3": 3.96, "volume_Å3_per_atom": 14.19, "magnetic_order": "none", "formation_energy_with_spin_orbit_eV_per_atom": -2.226, "band_gap_with_spin_orbit_eV": 2.45, "least_direct_gap_with_spin_orbit_eV": 2.45, "dimensions_of_bonding": 3, "is_polar": false, "nearest_neighbours_Å": {"P–O": 1.5, "Sn–O": 2.09, "Ca–O": 2.3}, "neighbours": {"Ca": "6 O (2 at 2.30, 2 at 2.50 and 2 at 2.53 Å) [CaO₆ octahedron, angles 75 to 105°; 2 more O at 3.08 Å]", "Sn1": "4 O (2 at 2.42 and 2 at 2.56 Å) [SnO₄ square, angles 86 to 94°]", "Sn2": "4 O (3 at 2.09 to 2.26 and 1 at 2.65 Å) [SnO₄, all to one side, with angles of 77 to 164°; 1 more O at 3.12 Å]", "P1 and P2": "4 O at 1.50 to 1.63 Å", "O1 and O6": "1 P at 1.52 to 1.54 Å and 1 Sn at 2.09 to 2.10 Å (P–O–Sn 130 to 142°)", "O2": "1 P at 1.54 Å, 1 Sn at 2.26 Å (P–O–Sn 125°) and 1 Ca at 2.53 Å", "O3": "2 P at 1.60 and 1.63 Å (130° apart)", "O4 and O5": "1 P at 1.51 to 1.52 Å, 1 Ca at 2.30 to 2.50 Å and 1 Sn at 2.56 to 2.65 Å", "O7": "1 P at 1.50 Å and 1 Sn at 2.42 Å (P–O–Sn 136°)"}, "shortest_distances_of_other_pairs_Å": {"Sn–Sn": 3.2, "Ca–Sn": 3.77}, "lowest_mixture_of_other_formulas": [{"formula": "Sn2P2O7", "space_group": "P-1", "share_of_atoms": 0.75, "formation_energy_eV_per_atom": -2.061, "structure_is_from": "the Materials Project"}, {"formula": "Ca2P2O7", "space_group": "P4_1", "share_of_atoms": 0.25, "formation_energy_eV_per_atom": -3.003}], "energy_above_that_mixture_meV_per_atom": 67}, "structure": {"cell": {"a": 8.812, "b": 7.163, "c": 10.234, "beta": 104.92}, "sites": [["Ca", "2a", 0, 0, 0], ["Sn", "2b", 0.5, 0, 0], ["Sn", "4e", 0.2908, 0.1288, 0.4653], ["P", "4e", 0.067, 0.0598, 0.6841], ["P", "4e", 0.307, 0.7214, 0.1795], ["O", "4e", 0.1106, 0.5505, 0.8677], ["O", "4e", 0.1349, 0.2024, 0.6014], ["O", "4e", 0.1285, 0.6423, 0.1559], ["O", "4e", 0.1178, 0.0936, 0.8345], ["O", "4e", 0.2781, 0.5912, 0.6074], ["O", "4e", 0.3877, 0.5808, 0.106], ["O", "4e", 0.3868, 0.7271, 0.328]], "relaxed_in": "r²SCAN", "before_relaxation": {"source": "a calculated one from the Materials Project", "space_group": "P2_1/c", "cell": {"a": 8.345, "b": 8.314, "c": 10.111, "beta": 108.31}, "sites": [["Ca", "2a", 0, 0, 0], ["Sn", "2b", 0.5, 0, 0], ["Sn", "4e", 0.2966, 0.1187, 0.4626], ["P", "4e", 0.0905, 0.0519, 0.7076], ["P", "4e", 0.3245, 0.7054, 0.1752], ["O", "4e", 0.0992, 0.5353, 0.8158], ["O", "4e", 0.1391, 0.1772, 0.6147], ["O", "4e", 0.1426, 0.6251, 0.1662], ["O", "4e", 0.1792, 0.0739, 0.8656], ["O", "4e", 0.2754, 0.6341, 0.5988], ["O", "4e", 0.4039, 0.5851, 0.0958], ["O", "4e", 0.4331, 0.7166, 0.3271]]}}, "notes_on_the_results": {"notes": ["DFT reaches this structure both by itself and after a learned potential has taken the relaxation's first steps. No distortion of lower symmetry was looked for, except any that an order of spins or orbitals brings, so the crystal may be unstable against one.", "The crystal's relaxation moved far from the starting structure.", "Through its 6 O, Ca shares edges with 2 Sn, and corners with 2 Sn and 6 P. Through its 4 O, Sn1 shares corners with 2 Ca and 4 P. Through its 4 O, Sn2 shares an edge with 1 Ca, and corners with 4 P. Through its 4 O, P1 shares corners with 2 Ca, 3 Sn and 1 P (P–O–P 130°). Through its 4 O, P2 shares corners with 1 Ca, 3 Sn and 1 P (P–O–P 130°).", "No moments survive from a start with parallel spins.", "The band gap is direct, at the zone-boundary point k = (0.5, 0, 0). The conduction bands are as low at a point near k = (0.49, 0.17, 0.02), to within 0.01 eV. Here k is in the reciprocal axes of the conventional cell."]}, "run_times": {"relaxation_and_ground_state": ["The learned potential PET-MAD, first guess at the structure, which DFT may not use (44 atoms): 25 s on 4 vCPUs (AMD EPYC).", "r²SCAN single point, 3 runs (44 atoms): from 21 s (18 k-points, spin-polarised) to 36 s (60 k-points) on 16 vCPUs (Intel Xeon), summing to 80 s.", "r²SCAN single point (44 atoms, 12 k-points): 32 s on 4 vCPUs (Intel Xeon).", "r²SCAN relaxation, 3 runs (44 atoms): from 5 s (12 k-points, 2 steps) to 42 s (18 k-points, 9 steps) on 16 vCPUs, summing to 69 s.", "r²SCAN single point with band energies, 3 runs (44 atoms, 18 k-points): from 36 s (bands at 26 k-points) to 74 s (bands at 70 k-points) on 16 vCPUs (Intel Xeon), summing to 2.8 min.", "r²SCAN+SOC single point with band energies (44 atoms, 12 k-points, bands at 14 k-points): 50 s on 16 vCPUs (Intel Xeon).", "Together these used 1.7 vCPU-hours."]}}